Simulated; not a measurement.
{"formula": "Tl2B2Se7", "space_group": "C2/c", "property": "dielectric response", "method": {"name": "r²SCAN perturbation theory for the field, and r²SCAN+rVV10 finite displacements for the vibrations, at 0 K", "program": "dft", "known_error": "In our tests against measurements, in r²SCAN, electronic permittivities of main-group and closed-shell compounds were typically 4% too high (65 crystals), and static ones under 20 were 4% off (85, mostly measured at room temperature)."}, "notes": ["In our tests on crystals that have gaps under 1.5 eV and no Pb or Bi, the electronic permittivity was up to 40% off.", "The indices and the reflectance, at normal incidence, hold well below the gap and above the vibrations, and the polarisability is by Clausius and Mossotti's relation. A single permittivity is a mean over directions, and the single index and the reflectance follow from the mean electronic permittivity. The principal indices are listed lowest first, and the birefringence is their spread.", "Tensors have x along a and y in the plane of a and b, and a Born tensor is that of the atom at its site's listed position, with a row for each direction of the field. An element's sites are numbered in the structure's order.", "The listed frequencies are harmonic, at Γ and transverse, with each degenerate set given once. Stability away from Γ wasn't calculated.", "The values leave out spin–orbit coupling.", "The remaining notes are on the crystal's structure and ground state.", "The gap in r²SCAN+rVV10 is typically 20 to 30% too narrow, by our tests."], "values": {"static_permittivity": 12.8, "electronic_permittivity": 7.25, "ionic_permittivity": 5.58, "refractive_index": 2.69, "principal_refractive_indices": [2.496, 2.581, 2.977], "birefringence": 0.481, "reflectance_below_the_gap": 0.21, "electronic_polarisability_Å3_per_formula_unit": 45.3, "static_permittivity_tensor": [[12.3, 0, 1.0], [0, 11.7, 0], [1.0, 0, 14.5]], "electronic_permittivity_tensor": [[7.46, 0, 1.06], [0, 6.23, 0], [1.06, 0, 8.06]], "born_charges_e": [{"site": "Tl", "mean": 2.15, "tensor": [[1.75, -0.16, -0.02], [-0.32, 2.28, -0.05], [-0.14, 0.14, 2.41]]}, {"site": "B", "mean": 1.02, "tensor": [[1.27, 0.13, -0.07], [0.01, 0.52, 0.21], [-0.08, 0.19, 1.26]]}, {"site": "Se1", "mean": -1.57, "tensor": [[-1.25, 0, -1.13], [0, -0.87, 0], [-0.93, 0, -2.57]]}, {"site": "Se2", "mean": -0.87, "tensor": [[-0.58, -0.03, 0.28], [0, -0.82, 0.31], [0.36, 0.33, -1.2]]}, {"site": "Se3", "mean": -0.5, "tensor": [[-1.02, -0.03, 0.54], [-0.01, -0.55, -0.32], [0.46, -0.57, 0.08]]}, {"site": "Se4", "mean": -1.01, "tensor": [[-0.79, -0.63, -0.18], [-0.53, -0.99, -0.33], [-0.12, -0.13, -1.26]]}], "infrared_active_frequencies_cm-1": [32, 33, 41, 49, 49, 53, 61, 69, 72, 95, 105, 108, 127, 129, 133, 158, 169, 199, 207, 227, 232, 252, 254, 269, 550, 582, 590, 626, 634, 657], "permittivity_that_each_adds": [0.19, 0.22, 1.16, 1.43, 0.36, 1.16, 0.23, 0.0, 0.17, 0.03, 0.04, 0.02, 0.07, 0.06, 0.25, 0.0, 0.0, 0.0, 0.02, 0.01, 0.0, 0.0, 0.02, 0.0, 0.06, 0.0, 0.01, 0.05, 0.01, 0.0], "other_optical_frequencies_cm-1": [30, 31, 34, 37, 39, 42, 43, 64, 65, 67, 68, 91, 94, 114, 115, 125, 135, 144, 150, 161, 178, 187, 220, 223, 260, 264, 269, 550, 576, 592, 620, 625, 644], "highest_polar_longitudinal_frequency_cm-1": 658}, "structure": {"cell": {"a": 15.244, "b": 7.081, "c": 11.913, "beta": 119.24}, "sites": [["Tl", "8f", 0.1064, 0.2257, 0.0276], ["B", "8f", 0.1163, 0.2778, 0.3497], ["Se", "4e", 0, 0.4657, 0.25], ["Se", "8f", 0.0839, 0.0143, 0.2685], ["Se", "8f", 0.1283, 0.301, 0.5275], ["Se", "8f", 0.2316, 0.3891, 0.3301]], "relaxed_in": "r²SCAN+rVV10", "starting_structure": "a measured one from the Crystallography Open Database"}, "ground_state": {"method": "r²SCAN+rVV10", "program": "dft", "energy_above_hull_meV_per_atom": 0, "magnetic_order": "none"}, "notes_on_the_results": {"notes": ["Of the 5.58 that the ions add to the mean permittivity, 1.43 comes from the vibration at 49 cm⁻¹ (kinetic energy 56% Tl and 42% Se), 1.16 from that at 53 cm⁻¹ (66% Tl and 33% Se) and 1.16 from that at 41 cm⁻¹ (55% Se and 43% Tl). The lowest vibration that adds 0.1 or more is at 32 cm⁻¹ (93% Tl), and adds 0.19. The polar vibrations' mean frequency, weighted by what each adds and taken over inverse squares, is 49 cm⁻¹.", "The lowest optical vibration's kinetic energy is 56% Se and 43% Tl, and the highest one's 95% B.", "The structure's symmetry forbids piezoelectricity."]}, "run_times": {"this_property": ["r²SCAN+rVV10 finite-difference Γ-point phonons with their ground state (22 atoms, 30 k-points): 6.5 min on 16 vCPUs (Intel Xeon).", "r²SCAN DFPT permittivity and Born charges with their ground state (22 atoms, 30 k-points, further k-points of its own for the field's response): 3.7 min on 16 vCPUs (Intel Xeon).", "Together these used 2.7 vCPU-hours."]}}